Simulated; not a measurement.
{"formula": "SmCuS2", "space_group": "P2_1/c", "property": "quasiparticle band gap", "method": {"name": "G₀W₀ from r²SCAN with our DFT code's correction for the incomplete basis, without phonons or spin–orbit coupling", "program": "Our DFT code, with the basis correction from", "known_error": "In our tests on 40 compounds of Cu, G₀W₀ from r²SCAN with the basis correction and the self-energy's diagonal alone missed 26 measured band gaps by 0.3 eV on average (by 14% in the median) and by 0.8 at worst, and was too wide in 6 and too narrow in 20. It lay from 0.19 eV below to 0.78 eV above the 14 measured optical gaps, which excitons can lower, and differed from them by 7% in the median. Spin–orbit coupling was included in those tests."}, "notes": ["The remaining notes are on the crystal's structure and ground state.", "Sm is calculated as trivalent, with its 4f electrons held in the core, so their moment and levels are left out. Its PAW file is pslibrary's, regenerated with an added f projector that was set by agreement with VASP.", "Sm's empty 4f level may really lie below the conduction band, and narrow the gap."], "caution": "The crystal's structure or ground state is in some doubt; see the notes after the results.", "values": {"band_gap_eV": 2.2, "gap_type": "direct", "valence_top_at": "Γ", "conduction_bottom_at": "Γ", "least_direct_gap_eV": 2.2, "numerical_error_eV": 0.25, "quasiparticle_weight_at_valence_top": 0.73, "quasiparticle_weight_at_conduction_bottom": 0.78, "gap_between_the_same_states_in_r²SCAN_eV": 1.41, "gap_between_the_same_states_with_bare_exchange_eV": 9.6}, "structure": {"cell": {"a": 6.456, "b": 7.105, "c": 6.804, "beta": 97.62}, "sites": [["Sm", "4e", 0.1919, 0.0504, 0.3015], ["Cu", "4e", 0.4209, 0.6586, 0.4462], ["S", "4e", 0.0818, 0.726, 0.498], ["S", "4e", 0.4118, 0.1151, 0.7221]], "relaxed_in": "r²SCAN", "starting_structure": "a measured one from the Crystallography Open Database"}, "ground_state": {"method": "r²SCAN", "program": "our DFT code", "energy_above_hull_meV_per_atom": 0, "band_gap_eV": 1.41, "magnetic_order_without_4f_moments": "none"}, "notes_on_the_results": {"notes": ["On 16 k-points, with the screening and the empty bands cut off at 100 eV, G₀W₀'s gap is an unconverged 1.89 eV between the final edge states. Extrapolating the mesh, from 8 and 16 points, changes that by +0.02 eV. Our DFT code's own correction for the incomplete basis, taken from two further runs on that finer mesh, one without it and one with it and with the program's own choice of bands and screening cutoff, changes it by +0.29 eV. The numerical error is about ±0.25 eV, mostly from the basis. The basis's share of that error isn't measured for this crystal, but is taken as 40% of the correction, and at least 0.25 eV.", "The compact d levels of Cu converge very slowly with the basis in GW, so where they form a band edge, the gap rests on our DFT code's correction for that basis, and may be off by a few tenths of an eV.", "The 4f electrons of Sm are held in the core, so this is the gap between the other bands, and any 4f level inside it is missed.", "As is usual, this G₀W₀ takes only the self-energy's diagonal, and linearises the quasiparticle equation. The weights Z are from the runs without the basis correction.", "Our DFT code gives the quasiparticle levels and their correction for the basis, and our own scripts extrapolate them in k-points and interpolate them onto a denser mesh of k-points.", "The remaining notes are on the crystal's structure and ground state.", "Learned potentials relaxed some other structures of this formula and put them higher, and DFT didn't calculate them, so one may still be lower."]}, "run_times": {"this_property": ["Our DFT code, G₀W₀@r²SCAN quasiparticle energies with their ground state (16 atoms, 8 k-points, 786 bands, 100 eV screening cutoff): 59 s on 4 vCPUs (Intel Xeon).", "Our DFT code, G₀W₀@r²SCAN quasiparticle energies with their ground state (16 atoms, 16 k-points, 786 bands, 100 eV screening cutoff): 31 s on 16 vCPUs (Intel Xeon).", "Our DFT code, r²SCAN single point with band energies (16 atoms, 36 k-points, bands at 5 k-points): 16 s on 4 vCPUs (Intel Xeon).", "Our DFT code, G₀W₀@r²SCAN quasiparticle energies without the basis correction, with their ground state (16 atoms, 16 k-points, 786 bands, 100 eV screening cutoff): 55 s on 4 vCPUs (Intel Xeon).", "Our DFT code, G₀W₀@r²SCAN quasiparticle energies with the basis correction, with their ground state (16 atoms, 16 k-points, 486 bands, 101 eV screening cutoff): 51 s on 4 vCPUs (Intel Xeon).", "Together these used 20 vCPU-minutes."]}}